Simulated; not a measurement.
{"formula": "C6H14N8O4S2", "space_group": "C2/c", "property": "refractive index and optical absorption", "method": {"name": "r²SCAN+rVV10 by independent particles, moved to HSE06's gap, without excitons, local fields, phonons or spin–orbit coupling", "program": "dft", "known_error": "In our tests on three crystals of molecules or rare-gas atoms the refractive index was 6 to 9% too high, partly because their relaxed cells are denser than the measured ones."}, "notes": ["Local fields, which are strong in a molecule or a molecular ion, would lower the index most along its bonds, and can halve the birefringence, though they hardly changed a carbonate's.", "The onsets rest on HSE06's gap, which is too narrow in such crystals, and leave out excitons, which lower a real edge and so take back much of that error, or reverse it. In our two tests, that gap lay 0.3 and 0.4 eV above the measured edge of absorption.", "Coordinates of k are in the reciprocal axes of the conventional cell.", "The remaining notes are on the crystal's structure and ground state.", "In a crystal of molecules, the gap in r²SCAN+rVV10 was typically 35 to 45% narrower than by G₀W₀ in our tests."], "structure": {"cell": {"a": 10.229, "b": 12.028, "c": 10.678, "beta": 98.17}, "sites": [["C", "8f", 0.0845, 0.1743, 0.0724], ["C", "8f", 0.1354, 0.3756, 0.1011], ["C", "8f", 0.2334, 0.3102, 0.5194], ["H", "8f", 0.0578, 0.0089, 0.1059], ["H", "8f", 0.0856, 0.346, 0.9156], ["H", "8f", 0.1208, 0.0888, 0.2382], ["H", "8f", 0.1301, 0.4876, 0.9606], ["H", "8f", 0.1587, 0.2542, 0.2354], ["H", "8f", 0.1846, 0.4234, 0.283], ["H", "8f", 0.1936, 0.4711, 0.6669], ["O", "8f", 0.1737, 0.3717, 0.4354], ["O", "8f", 0.2323, 0.1629, 0.3668], ["N", "8f", 0.0908, 0.0834, 0.1435], ["N", "8f", 0.1157, 0.4053, 0.9814], ["N", "8f", 0.1244, 0.2683, 0.1408], ["N", "8f", 0.1682, 0.45, 0.1913], ["S", "8f", 0.0324, 0.17, 0.9155]], "relaxed_in": "r²SCAN+rVV10", "starting_structure": "a calculated one from the Materials Cloud three-dimensional crystals database, as copied in the data set Massive Atomic Diversity"}, "values": {"refractive_index_at_long_wavelengths": 1.75, "electronic_permittivity": 3.06, "refractive_index_at_589_nm": 1.79, "refractive_index_at_589_nm_by_polarisation": {"at 10° from a": 1.55, "along b": 1.83, "at 18° from c": 1.96}, "birefringence_at_long_wavelengths": 0.368, "birefringence_at_589_nm": 0.407, "abbe_number": 27, "onset_of_direct_absorption_at_1_per_μm_eV": 4.63, "onset_above_band_gap_eV": 0.05, "onset_of_direct_absorption_at_10_per_μm_eV": 4.78, "direct_absorption_at_589_nm_per_μm": 0, "efficiency_of_an_ideal_solar_cell_0.5_μm_thick_by_direct_absorption_percent": 0.0}, "ground_state": {"method": "r²SCAN+rVV10", "program": "dft", "energy_above_hull_meV_per_atom": 60, "magnetic_order": "none"}, "notes_on_the_results": {"notes": ["Every transition is moved up by 0.91 eV, which makes the least direct gap 4.62 eV, as in HSE06. The band gap in HSE06 is 4.57 eV, and without phonons nothing is absorbed between the two.", "The transition across r²SCAN+rVV10's least direct gap, at a point near k = (0.37, 0.55, 0.31), is weak: its Kane energy 2|p|²/m is 0.04 eV, as a mean over polarisations. The first transition at that point whose mean Kane energy is 1 eV or more lies 0.26 eV higher.", "Some polarisation reaches 1 per μm at 4.62 eV, and at 4.77 eV all of them do, a spread of 0.16 eV. The first polarisation lies along c and the last along b, 90° apart.", "Up to 12 eV, the mean ε₂, smoothed by 0.1 eV, has 5 peaks, of which the lowest in energy and the most prominent are 2.6 at 5.0 eV, 3.5 at 6.3 eV, 1.9 at 8.1 eV and 2.6 at 10.5 eV."]}, "run_times": {"this_property": ["HSE06 single point with band energies (68 atoms, 8 k-points, bands at 5 k-points): 37 s on 16 vCPUs (AMD EPYC).", "r²SCAN+rVV10 single point with independent-particle optics (68 atoms, 30 k-points, 274 bands, k·p interpolation between the k-points): 39 s on 16 vCPUs (AMD EPYC).", "r²SCAN+rVV10 single point with independent-particle optics (68 atoms, 30 k-points, 1 k-point for the optics, 101 empty bands): 30 s on 16 vCPUs (AMD EPYC).", "Together these used 28 vCPU-minutes."]}}